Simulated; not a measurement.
{"material": "P6₃/m Nb₃Te₄(10-10) on Pm-3m VIr₃(110)", "family": "joints between two conductors", "design": {"substrate": "VIr3", "film": "Nb3Te4", "fit": 1}, "method": "One abrupt interface between two stoichiometric slabs in vacuum, at 0 K, with the film strained to the substrate. Indices are on the axes of each space group's standard setting. Each crystal was relaxed beforehand in r²SCAN+rVV10 in VASP. The learned potential PET-MAD ranked its faces and endings, and with D3 chose the arrangement, and but for magnetic metals and some other magnets set the film's thinning and inner displacements and each slab's far face, which DFT holds as they are. r²SCAN+rVV10 in our DFT code (PAW, 480 eV, dipole correction) relaxed up to 6 Å on each side of the interface, and the same atoms of each slab alone, for up to three pairs of endings. The values are those of the pair with the highest work of separation less the cost of its two cuts, which is the potential's less what the bare slabs gain in DFT.", "check_against_measurements": {"summary": "The works were compared with published values for 30 pairs. The 6 pairs of solid elements, whose values rest on estimated surface energies, were 0.27 J/m² off (root mean square), but the 24 of a metal on a carbide, nitride or boride, mostly measured as liquid drops and then raised by 28% (the median by which the solid metals' calculated surface energies exceed their liquids' measured surface tensions), were 1.3 J/m² too high on average, and their differences hardly beat predicting none (1.15 against 1.26 J/m²). The work functions of 41 faces, nearly all of elements, were 0.31 eV off, and 0.11 eV too low on average. Works between other compounds, and the distance, are unchecked. About a fifth of the library was added after this comparison: most of its magnets, ordered alloys and semimetals, every crystal of over 24 atoms, and those with Pr, Nd or a noble gas.", "properties": {"work of separation": {"bar": "missed, with an error in a change of 1.18 J/m², against a bar of 0.45 and 1.44 for predicting no change", "least_change_taken_as_resolved": "1.45 J/m²"}, "contact potential": {"bar": "missed, with an error in a change of 0.41 eV, against a bar of 0.30 and 0.82 for predicting no change", "least_change_taken_as_resolved": "0.45 eV"}}}, "warnings": ["Nothing tests how far the two crystals would react in time, or whether this interface could be grown. Other faces, endings or oxygen contents can give very different values."], "substrate": {"formula": "VIr3", "space_group": "Pm-3m", "lattice_lengths_A": [3.8, 3.8, 3.8], "face": "(110)", "cells_in_the_ending": 1, "outer_planes_before_relaxing": "Ir₂, VIr at 1.3 Å, Ir₂ at 2.7 Å", "on_the_relaxed_bare_face": "each element's outermost atom lies at a depth of 0.0 Å for Ir and 1.1 Å for V", "bare_work_function_eV": 4.72}, "film": {"formula": "Nb3Te4", "space_group": "P6_3/m", "lattice_lengths_A": [10.752, 10.752, 3.648], "face": "(10-10)", "cells_in_the_ending": 1, "outer_planes_before_relaxing": "Nb, Te at 0.3 Å, Te at 1.5 Å, Nb at 1.9 Å", "on_the_relaxed_bare_face": "each element's outermost atom lies at a depth of 0.0 Å for Nb and 0.0 Å for Te", "note": "The lattice lengths are the unstrained crystal's, and the bare levels the strained film's.", "bare_work_function_eV": 3.78}, "fit": "1 cell of Nb₃Te₄(10-10) on 2 of VIr₃(110), with [0001] along [001], in 40.8 Å² and 68 atoms; the film is strained by +4.2% and −0.1% in the plane and −2.4% along its normal", "values": {"work_of_separation_J_per_m2": 3.01, "shortest_distance_across_A": 2.66, "contact_potential_eV": -0.93}, "standard_errors": {}, "definitions": {"work_of_separation_J_per_m2": "The energy to part the interface into two relaxed slabs, with the film still strained.", "shortest_distance_across_A": "The shortest distance between an atom of the substrate and one of the film.", "contact_potential_eV": "The film's work function less the substrate's, on the bare faces that join."}, "search": ["the learned potential PET-MAD, with D3's dispersion, relaxed 32 placings of 4 pairs of endings, and has a work of separation of 2.92 J/m² for this one", "VIr₃ ends, before relaxing and in one cell of its face, in Ir₂, VIr at 1.3 Å, Ir₂ at 2.7 Å", "Nb₃Te₄ ends, before relaxing and in one cell of its face, in Nb, Te at 0.3 Å, Te at 1.5 Å, Nb at 1.9 Å"], "other_endings": ["in the same DFT with VIr₃ ending in VIr, Ir₂ at 1.3 Å, VIr at 2.7 Å, which ranks 0.46 J/m² behind: contact potential −0.55 eV and work of separation 2.55 J/m², with a bare work function of 4.33 eV for VIr₃ and Nb–Ir nearest across (its joined cell's furthest atom, of Te, moved 0.24 Å)", "in the same DFT with Nb₃Te₄ ending in Te, Te₂ at 0.6 Å, Nb at 1.1 Å, Nb₂ at 2.1 Å, which ranks 0.87 J/m² behind: contact potential +0.07 eV and work of separation 2.16 J/m², with a bare work function of 4.79 eV for Nb₃Te₄ and Te–Ir nearest across (its joined cell's furthest atom, of Te, moved 0.43 Å)"], "bonding": "shortest distance across 2.66 Å (Nb–Ir, the film's atom first); contacts within 1.17 times their covalent radii and 0.7 Å of both atoms' shortest: Nb–Ir 14.7 per nm² at 2.66–3.00 Å, Te–Ir 12.2 per nm² at 2.72–2.84 Å, Te–V 2.4 per nm² at 2.98 Å", "structure": {"cell_A": [[3.8, 0.0, 0.0], [0.0, 10.747, 0.0], [0.0, 0.0, 43.2]], "symbols": "V Ir Ir Ir V Ir Ir Ir V Ir Ir Ir V Ir Ir Ir V Ir Ir Ir V Ir Ir Ir V Ir Ir Ir V Ir Ir Ir V Ir Ir Ir V Ir Ir Ir Te Te Te Nb Nb Nb Nb Te Te Te Nb Te Te Nb Te Te Te Nb Nb Nb Nb Te Te Te Nb Te Te Nb", "substrate_atoms": 40, "positions_from_the_learned_potential_A": [[0.0, 2.69, 6.83], [3.8, 10.74, 6.74], [1.9, 4.02, 7.88], [1.9, 1.35, 7.88], [0.0, 0.0, 9.3], [3.8, 2.69, 9.3], [1.9, 1.34, 10.63], [1.9, 4.03, 10.63], [0.0, 2.69, 11.98], [0.0, 0.0, 11.98], [1.9, 4.03, 13.33], [1.9, 1.34, 13.33], [0.01, 10.74, 14.66], [0.0, 2.7, 14.67], [1.9, 1.35, 16.0], [1.9, 4.03, 16.05], [0.0, 2.65, 17.26], [0.0, 0.01, 17.32], [1.9, 4.07, 18.87], [1.9, 1.36, 18.63], [0.0, 8.07, 6.83], [3.8, 5.37, 6.74], [1.9, 9.39, 7.88], [1.9, 6.72, 7.88], [0.0, 5.37, 9.3], [3.8, 8.06, 9.3], [1.9, 6.72, 10.63], [1.9, 9.4, 10.63], [0.0, 8.06, 11.98], [0.0, 5.37, 11.98], [1.9, 9.4, 13.33], [1.9, 6.72, 13.33], [0.0, 5.39, 14.65], [0.0, 8.05, 14.66], [1.9, 6.69, 16.0], [1.9, 9.41, 15.98], [0.0, 8.14, 17.35], [3.8, 5.33, 17.4], [1.9, 9.38, 18.58], [1.9, 6.82, 18.62], [3.8, 8.43, 36.46], [1.9, 5.11, 36.14], [1.9, 1.14, 36.02], [3.8, 3.09, 35.28], [1.9, 9.05, 34.53], [3.8, 6.57, 34.43], [1.9, 1.97, 33.34], [0.0, 3.99, 32.73], [0.0, 10.52, 32.93], [1.9, 7.21, 32.48], [1.9, 9.73, 30.84], [1.9, 1.73, 30.43], [3.8, 8.3, 29.35], [0.0, 0.31, 28.93], [3.8, 2.95, 27.41], [1.9, 10.38, 26.85], [1.9, 6.2, 26.88], [3.8, 8.2, 26.39], [1.9, 3.49, 25.42], [3.8, 1.17, 25.27], [1.9, 7.25, 24.32], [0.0, 9.25, 23.82], [0.0, 5.04, 23.84], [1.9, 1.72, 23.28], [1.9, 4.34, 21.85], [1.9, 7.2, 21.36], [3.8, 2.55, 20.24], [3.8, 5.61, 20.04]], "relaxed_positions_A": [[0.0, 2.69, 6.83], [3.8, 10.74, 6.74], [1.9, 4.02, 7.88], [1.9, 1.35, 7.88], [0.0, 0.0, 9.3], [3.8, 2.69, 9.3], [1.9, 1.34, 10.63], [1.9, 4.03, 10.63], [0.0, 2.69, 11.98], [0.0, 0.0, 11.98], [1.9, 4.03, 13.33], [1.9, 1.34, 13.33], [0.0, 10.73, 14.68], [-0.0, 2.7, 14.67], [1.9, 1.37, 16.0], [1.9, 4.03, 16.04], [0.0, 2.65, 17.26], [-0.0, 0.02, 17.31], [1.9, 4.07, 18.86], [1.9, 1.35, 18.64], [0.0, 8.07, 6.83], [3.8, 5.37, 6.74], [1.9, 9.39, 7.88], [1.9, 6.72, 7.88], [0.0, 5.37, 9.3], [3.8, 8.06, 9.3], [1.9, 6.72, 10.63], [1.9, 9.4, 10.63], [0.0, 8.06, 11.98], [0.0, 5.37, 11.98], [1.9, 9.4, 13.33], [1.9, 6.72, 13.33], [0.0, 5.4, 14.69], [-0.0, 8.05, 14.64], [1.9, 6.69, 15.99], [1.9, 9.42, 15.97], [0.0, 8.17, 17.43], [3.8, 5.34, 17.4], [1.9, 9.4, 18.57], [1.9, 6.82, 18.64], [3.8, 8.38, 36.52], [1.9, 5.06, 36.2], [1.9, 1.09, 36.08], [3.8, 3.04, 35.34], [1.9, 9.0, 34.59], [3.8, 6.52, 34.49], [1.9, 1.92, 33.4], [0.0, 3.94, 32.79], [0.0, 10.47, 32.99], [1.9, 7.16, 32.54], [1.9, 9.67, 30.91], [1.9, 1.68, 30.49], [3.8, 8.25, 29.41], [0.0, 0.26, 28.99], [3.8, 2.9, 27.47], [1.9, 10.33, 26.91], [1.9, 6.15, 26.94], [3.8, 8.15, 26.45], [1.9, 3.44, 25.48], [3.8, 1.12, 25.33], [1.9, 7.22, 24.38], [0.0, 9.21, 23.88], [-0.0, 4.99, 23.87], [1.9, 1.67, 23.35], [1.9, 4.23, 21.86], [1.9, 7.11, 21.37], [3.8, 2.47, 20.24], [3.8, 5.52, 20.05]], "largest_force_eV_per_A": 0.02}, "run_times": ["structure search with the learned potential PET-MAD and D3 (68 atoms): 105 s on 16 vCPUs (Intel Xeon).", "r²SCAN+rVV10 relaxation of a slab in our DFT code, 7 runs (28 to 68 atoms): 45 to 209 s each on 16 vCPUs (Intel Xeon).", "r²SCAN+rVV10 single point of a slab in our DFT code, 7 runs (28 to 68 atoms): 37 to 350 s each on 16 vCPUs (Intel Xeon)."]}